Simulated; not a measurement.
{"formula": "Au8Zn2Sn", "space_group": "C2/m", "property": "Mössbauer parameters", "of": {"nucleus": "119Sn"}, "method": {"name": "r²SCAN", "program": "dft", "known_error": "In our tests its isomer shifts missed 27 measured ones by 0.12 mm/s on average, and its splittings were typically a quarter off, and too large for tin(II)."}, "notes": ["The parameters are for atoms at rest. Velocities are for the γ ray of 23.87 keV. The splitting has the sign of eQVzz, for the excited level's tabulated quadrupole moment Q of −132 mb (Stone, IAEA, INDC(NDS)-0833, 2021).", "The isomer shift is against CaSnO₃ or SnO₂, from the density at the nucleus by a straight line that is fitted to the measured shifts of 27 sites. How well it ranks similar crystals hasn't been tested.", "Spin–orbit coupling is left out, which can move the gradients at and beside Au and Sn. In our tests it moved some heavy elements' by next to nothing, and Bi's in Bi₂Se₃ by over half."], "structure": {"cell": {"a": 15.45, "b": 5.686, "c": 4.545, "beta": 92.57}, "sites": [["Au", "4i", 0.1899, 0, 0.2476], ["Au", "4i", 0.449, 0, 0.7461], ["Au", "8j", 0.1341, 0.2579, 0.7349], ["Zn", "4i", 0.2832, 0, 0.7605], ["Sn", "2a", 0, 0, 0]], "relaxed_in": "r²SCAN", "starting_structure": "a calculated one from the Alexandria database"}, "values": {"sites": {"Sn": {"isomer_shift_mm_per_s": 2.58, "quadrupole_splitting_mm_per_s": -1.43, "Vzz_1e21_V_per_m2": 16.5, "asymmetry": 0.55, "Vzz_axis": "at 87° to its shortest bond (to Au)"}}}, "ground_state": {"method": "r²SCAN", "program": "dft", "energy_above_hull_meV_per_atom": 57, "magnetic_order": "none"}, "notes_on_the_results": {"notes": ["By Löwdin's projections, Sn's valence shell holds 1.78 s and 2.77 p electrons, of which the p orbital along the axis of Vzz holds 0.79 electrons, and the two across it 0.99 each on average. These counts move charge from anions to cations, so they compare only between sites with like neighbours, and to about 0.03 electron. In our tests an imbalance of under 0.2 electron followed the gradient poorly. In a few test crystals an s electron was worth about +3.6 mm/s of shift, and a p electron −0.4.", "The remaining notes are on the crystal's structure and ground state.", "Another structure of this formula, one from Alexandria in space group C2/m too but with its atoms arranged differently, lies 23 meV per atom below the crystal."]}, "run_times": {"this_property": ["r²SCAN single point with electric field gradients, 2 runs (11 atoms): 15 s (480 k-points) and 27 s (1,008 k-points) on 16 vCPUs (Intel Xeon).", "r²SCAN single point (11 atoms, 480 k-points): 35 s on 16 vCPUs (Intel Xeon).", "Together these used 21 vCPU-minutes."]}}